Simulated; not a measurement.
{"formula": "AgFe(CO3)2", "space_group": "R-3", "property": "effective masses", "method": {"name": "r²SCAN+U without spin–orbit coupling or phonons, as the bare bands' conductivity masses, averaged over each edge's carriers at 300 K", "program": "The DFT code and BoltzTraP2 26.3.1"}, "notes": ["A carrier's mass is the harmonic mean over directions.", "The distance to the next band is the least at one k-point, among the states within 0.1 eV of the edge.", "The masses are averaged over magnetic domains.", "The moments are held in their order, which a real crystal may have lost at 300 K. Another order, even of nearly the same energy, can halve or double a heavy mass.", "Values are capped at 50 mₑ. A heavier mass is only rough, and the interpolation's noise can make it far too light.", "These masses can depend strongly on the U, and with the same U two codes differed by a quarter in one of our tests. Real carriers in such a crystal may hop as small polarons, which are left out.", "The remaining notes are on the crystal's structure and ground state.", "A non-collinear magnetic order, of which none was calculated, may be lower.", "In our tests on oxides, the gap in r²SCAN with a U missed measured ones by 0.5 eV on average, and was about as often too wide as too narrow.", "r²SCAN+U can choose the wrong magnetic order, or give one to a crystal that really has none."], "caution": "Some of these results are doubtful; see the notes after them.", "structure": {"cell": {"a": 4.797, "c": 16.345}, "sites": [["Ag", "3a", 0, 0, 0], ["Fe", "3b", 0, 0, 0.5], ["C", "6c", 0, 0, 0.2366], ["O", "18f", 0.0418, 0.2861, 0.2378]], "relaxed_in": "r²SCAN+U (U = 2.5 eV on Fe)", "starting_structure": "a calculated one from the Alexandria database"}, "values": {"electron_mass_mₑ": 10, "electron_masses_by_direction_mₑ": {"in the ab plane": 7.5, "along c": "over 50"}, "electron_density_of_states_mass_mₑ": 14, "effective_density_of_conduction_states_at_300_K_per_cm3": 1.3e+21, "distance_to_the_next_conduction_band_of_its_spin_eV": 0.01, "hole_mass_mₑ": 6.0, "hole_masses_by_direction_mₑ": {"in the ab plane": 6.0, "along c": 6.1}, "hole_density_of_states_mass_mₑ": 9.7, "effective_density_of_valence_states_at_300_K_per_cm3": 7.6e+20, "distance_to_the_next_valence_band_of_its_spin_eV": 0.0}, "ground_state": {"method": "r²SCAN+U", "program": "dft", "energy_above_hull_meV_per_atom": 0, "magnetic_order": "antiferromagnetic"}, "notes_on_the_results": {"notes": ["Electrons: 7.49 mₑ in the ab plane and 51 along c, with a harmonic mean of 10.5. Their density-of-states mass, with all bands and valleys, is 14.2 mₑ. At the edge's own wavevector, the next band of its spin lies 0.07 eV higher. Among the states within 0.1 eV of the edge, that vertical distance falls to about 0.01 eV.", "The gap of these bands, 1.54 eV, is well under HSE06's, 2.63, but HSE06 can overstate the gaps of such compounds, so either may be the nearer.", "The magnetic cell is twice as large as the crystal's primitive cell. That folds the bands, so the next band can be the same one, brought from another wavevector."], "on_the_method": {"known_error": "We have no test on magnets or on bands as narrow as its electrons' and holes', whose masses depend strongly on the functional and the U, and whose real carriers often hop as small polarons."}}, "run_times": {"this_property": ["r²SCAN+U single point with band energies, 5 runs (20 atoms, 216 k-points, spin-polarised): from 30 s (bands at 141 k-points) to 43 s (bands at 320 k-points) on 16 vCPUs (AMD EPYC), summing to 3.1 min.", "BoltzTraP2, band interpolation and Boltzmann transport (20 atoms, 14 bands, 659 irreducible k-points): 15 s on 4 vCPUs (AMD EPYC).", "Together these used 51 vCPU-minutes."]}}